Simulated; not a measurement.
{"property": "hyperfine couplings of a paramagnetic defect, as ESR and ENDOR would see them", "host": "crystalline InGaZnO₄, with Ga and Zn ordered in rows", "formula": "InGaZnO4", "defect": "Hf on a site of In next to Zn on a site of Ga", "symbol": "Hf_In–Zn_Ga", "charge": 1, "spin_S": "1/2", "lies_on": "site 1 of In's 2 kinds (6 O at a mean 2.19 Å in the crystal)", "method": "Every coupling is calculated by DFT, and not measured, in the plane-wave PAW program VASP 6.6.1 (a patched build), with the tensors as in Szász, Hornos, Marsman and Gali (Phys. Rev. B 88, 075202). Each is under its method's name: the screened hybrid HSE06; DD-PBE0, an unscreened hybrid with a share of 1/ε∞ = 0.247 of exact exchange (with ε∞ from r²SCAN in our DFT code); the meta-GGA r²SCAN; or the GGA PBEsol. With less exact exchange a trapped carrier tends to spread further. The cell has 168 sites, on r²SCAN's lattice from our DFT code, with the Γ point alone, a cutoff of 405 eV and the PAW files Ga_d_GW, Hf_sv, In_d, O and Zn_GW. The starting structure and the spin came from an earlier search over sites, shapes and spins, in r²SCAN and HSE06 in our DFT code. HSE06 relaxed it at that spin, aiming at forces under 0.05 eV/Å. Each method was then made self-consistent at that one structure and spin, from HSE06's orbitals. The contact term includes VASP's perturbative term for the core's polarisation at O, which VASP finds with a GGA's potential in every method. It leaves out the frozen core's polarisation at Ga, Hf, In and Zn. No quadrupole coupling is given for Hf, as the field gradient there depends too much on the PAW file or on spin–orbit coupling. The calculation is scalar-relativistic, with no spin–orbit coupling, and so has no g shift and no orbital term. It has no vibrations either. Nuclear spins, moments and abundances are from EasySpin's table, after Stone (IAEA INDC(NDS)-0658 and 0650). For Zn the quadrupole moment is from Stone's later table (INDC(NDS)-0833).", "lab_check": "For nuclei other than transition-metal guests' own, the method passed its check against 73 measured couplings of 45 centres: HSE06's median error in a coupling's size was 7%, with 65 within 30%. DD-PBE0's was 7%, r²SCAN's 10% and PBEsol's 19%. HSE06's median error in 16 measured quadrupole couplings' sizes was 8%, and 58 of 71 centres had the point group of their source's model. Signs weren't checked, and many of the measured values were read from abstracts or from others' tables. Another 8 measured centres have no finished calculation.", "known_error": "In tests in HSE06 on a few centres, the largest coupling of the atom with the most spin changed by up to 7% in a cell twice as large (5 centres, in SiC, AlN, Si₃N₄ and HfO₂), by up to 3% with a higher cutoff and finer grids (9 centres), and by under 1% when relaxed further (10). In the first two of those tests, weaker couplings changed by up to 11% and 6%. All of those were at the Γ point. For five more centres in smaller cells of InGaZnO₄, In₂O₃ and ZnO, three of them at a mean-value point, the higher cutoff and finer grids changed none by over 4%. In narrower gaps the spin reaches further, and the errors are larger: for Se⁺ in Si, in PBEsol, 512 sites on a mesh changed the nearest Si's coupling by about 20%, and a weaker one by over a factor of two. Each PAW file was tested on a few small radicals or free ions, against all-electron X2C in PySCF in the same functional, with the coupling's operator by our own code. Each isotope below has VASP's error in a for the worst test with s-like spin, and for the worst with pure p or d spin, whose a comes from polarisation alone, where there was such a test. Those errors are percentages of the all-electron HSE06 value, and a positive one lies on the side away from zero. With p or d spin, much of r²SCAN's and PBEsol's difference from HSE06 in a is this error in the core's treatment, so b and the atoms' spins compare the functionals more fairly. The field gradients weren't tested in that way. Quadrupole couplings of B, Zn, Ga, Ge and In may be somewhat off. Searching 61 defects again, with three times the random moves, found a lower state at 7 of their 183 stable charges (4%).", "definitions": "Couplings are for H = S·A·I, with the state's whole spin S, and include the sign of the isotope's magnetic moment. The isotropic part a is the contact term. The axial part b is half of the dipolar principal value of largest size, so an axial tensor has a + 2b along its axis and a − b across it. At g = 2, 28.0 MHz splits a line by 1 mT. Vzz is the electric field gradient's principal value of largest size, and η is |Vxx − Vyy|/|Vzz|. In the methods other than HSE06, b and Vzz are from the principal values whose axes lie nearest to HSE06's. An atom's spin is the net spin, in electrons, of all the space that is nearer to it than to any other atom, so a vacancy's is shared among its neighbours. The parts by angular momentum are those within its PAW sphere, which misses much of a diffuse orbital and can take in some of a neighbour's. Places are in Å from the defect's middle. They and the axes are in the Cartesian frame of the primitive cell below. A small v is a vacancy.", "notes": ["In PBEsol a level is partly filled, or a filled one lies above an empty one, so there the state isn't a gapped ground state at this spin."], "structure_in_HSE06": {"in_words": "One Hf lies 0.42 Å from a 6-fold site of In, with 7 O at 2.08 to 2.33 Å. One Zn lies on a 5-fold site of Ga, with 4 O at 1.96 to 1.99 Å. Those two atoms are 3.77 Å apart.", "atoms_as_element_x_y_z_spin": ["Hf -0.83 -0.48 -1.62 0.00", "Zn 0.83 0.48 1.62 0.00", "O 0.72 0.42 -0.34 0.00", "O -0.77 -0.44 2.32 0.06", "O 2.47 -0.51 2.16 0.02", "O 0.80 2.39 2.17 0.02", "O 0.89 -1.46 -2.24 0.00", "O -0.83 1.51 -2.24 0.00", "O -2.58 -1.49 -2.29 0.00", "O -0.85 -2.23 -0.30 0.00", "O -2.36 0.39 -0.30 0.00", "O -0.90 -0.52 -3.95 0.00", "O 0.78 0.46 4.26 0.82"]}, "spin_on_all_atoms_by_element": {"HSE06": {"Ga": -0.01, "Hf": 0.0, "In": 0.0, "O": 1.01, "Zn": 0.0}, "DD-PBE0": {"Ga": -0.01, "Hf": 0.0, "In": 0.0, "O": 1.01, "Zn": 0.0}, "r²SCAN": {"Ga": -0.01, "Hf": 0.0, "In": 0.0, "O": 0.98, "Zn": 0.04}, "PBEsol": {"Ga": -0.01, "Hf": 0.0, "In": 0.0, "O": 0.91, "Zn": 0.1}}, "isotopes": {"⁶⁷Zn": {"I": "5/2", "γ/2π_MHz/T": 2.669, "Q_barn": 0.122, "natural_abundance_percent": 4.1, "tests_on_radicals": {"with s-like spin": {"all_electron_a_in_HSE06_MHz": 577, "VASP's_error_percent": {"HSE06": -2, "r²SCAN": -1, "PBEsol": 0}}, "VASP's_error_in_b_in_HSE06_percent": 3}}, "¹⁷⁷Hf": {"I": "7/2", "γ/2π_MHz/T": 1.728, "Q_barn": 3.37, "natural_abundance_percent": 18.6, "tests_on_radicals": {"with pure d spin": "none", "with s-like spin": {"all_electron_a_in_HSE06_MHz": 511, "VASP's_error_percent": {"HSE06": 10, "r²SCAN": 10, "PBEsol": 12}}, "VASP's_error_in_b_in_HSE06_percent": -7}}, "¹⁷O": {"I": "5/2", "γ/2π_MHz/T": -5.774, "Q_barn": -0.0256, "natural_abundance_percent": 0.038, "tests_on_radicals": {"with s-like spin": {"all_electron_a_in_HSE06_MHz": -275, "VASP's_error_percent": {"HSE06": 3, "r²SCAN": 15, "PBEsol": 6}}, "with pure p spin": {"all_electron_a_in_HSE06_MHz": -58.8, "VASP's_error_percent": {"HSE06": 5, "r²SCAN": 69, "PBEsol": 19}}, "VASP's_error_in_b_in_HSE06_percent": 2}}, "⁶⁹Ga": {"I": "3/2", "γ/2π_MHz/T": 10.248, "Q_barn": 0.171, "natural_abundance_percent": 60.108, "tests_on_radicals": {"with s-like spin": {"all_electron_a_in_HSE06_MHz": 1783, "VASP's_error_percent": {"HSE06": -1, "r²SCAN": -3, "PBEsol": 0}}, "with pure p spin": {"all_electron_a_in_HSE06_MHz": -310, "VASP's_error_percent": {"HSE06": 22, "r²SCAN": 31, "PBEsol": 5}}, "VASP's_error_in_b_in_HSE06_percent": -2}}, "¹¹⁵In": {"I": "9/2", "γ/2π_MHz/T": 9.386, "Q_barn": 0.77, "natural_abundance_percent": 95.71, "tests_on_radicals": {"with s-like spin": {"all_electron_a_in_HSE06_MHz": 3007, "VASP's_error_percent": {"HSE06": -3, "r²SCAN": 0, "PBEsol": 1}}, "with pure p spin": {"all_electron_a_in_HSE06_MHz": -489, "VASP's_error_percent": {"HSE06": -3, "r²SCAN": 2, "PBEsol": -2}}, "VASP's_error_in_b_in_HSE06_percent": 0}}}, "about_the_shells": "No symmetry was imposed on the runs. The approximate point group has those of the crystal's operations that keep the nearby atoms within 0.07 Å (0.2 Å in a flexible network, if its bonds match), and the main spins and their couplings within 15%, in HSE06 or on a mesh if one was run. Spins and tensors are averaged over it, since the supercell and its k-point often have less symmetry than the defect. Where they split like nuclei by more than that, the group found is too low. A shell is the nuclei of one element that lie about as far from the defect's middle and whose principal values match within about 5% of the largest, by symmetry or by chance. Its values are their mean, and its place, neighbours and axis are those of one of them. Only the defect's own atoms, those with the most spin and the most strongly coupled are given, and none that lies nearly as close to the defect's image in the next cell. The values are for one frozen structure, whose spin can be gathered on fewer atoms than ESR finds. A real centre that hops or tunnels between like distortions shows their average, and one on another of the host's sites may differ.", "approximate_point_group": "Cs", "shells": [{"nucleus": "⁶⁷Zn", "count": 1, "role": "the defect's own", "place_Å": "0.83 0.48 1.62", "from_the_nearest_atom_with_the_most_spin_Å": 2.64, "neighbours": "4 O at 1.96 to 1.99 Å", "spin_on_each_atom": {"HSE06": 0.003, "DD-PBE0": 0.003, "r²SCAN": 0.013, "PBEsol": 0.017}, "spin_in_its_sphere_in_HSE06": {"s": -0.003, "p": -0.004, "d": 0.01}, "isotropic_a_MHz": {"HSE06": -12.1, "DD-PBE0": -12.0, "r²SCAN": -12.5, "PBEsol": -7.25}, "axial_b_MHz": {"HSE06": 1.15, "DD-PBE0": 1.15, "r²SCAN": 2.36, "PBEsol": 2.24}, "principal_values_in_HSE06_MHz": [-13.4, -13.1, -9.79], "axis_of_b_in_HSE06": "0.14 0.08 0.99", "quadrupole_coupling_eQVzz/h_MHz": {"HSE06": 2.84, "DD-PBE0": 2.84, "r²SCAN": 3.87, "PBEsol": 3.67}, "η_in_HSE06": 0.3}, {"nucleus": "¹⁷⁷Hf", "count": 1, "role": "the defect's own", "place_Å": "-0.83 -0.48 -1.62", "from_the_nearest_atom_with_the_most_spin_Å": 6.18, "neighbours": "7 O at 2.08 to 2.33 Å", "spin_on_each_atom": {"HSE06": 0.0, "DD-PBE0": 0.0, "r²SCAN": 0.0, "PBEsol": 0.0}, "isotropic_a_MHz": {"HSE06": -0.16, "DD-PBE0": -0.12, "r²SCAN": -0.69, "PBEsol": -0.79}, "axial_b_MHz": {"HSE06": 0.02, "DD-PBE0": 0.02, "r²SCAN": 0.06, "PBEsol": 0.08}, "principal_values_in_HSE06_MHz": [-0.18, -0.18, -0.11]}, {"nucleus": "¹⁷O", "count": 1, "role": "the one with the most spin in HSE06", "place_Å": "0.78 0.46 4.26", "neighbours": "1 Ga at 1.94 Å and 2 Zn at 2.05 Å", "spin_on_each_atom": {"HSE06": 0.823, "DD-PBE0": 0.824, "r²SCAN": 0.667, "PBEsol": 0.424}, "spin_in_its_sphere_in_HSE06": {"s": 0.013, "p": 0.671}, "isotropic_a_MHz": {"HSE06": -55.3, "DD-PBE0": -54.5, "r²SCAN": -88.9, "PBEsol": -19.3}, "core's_part_of_a_in_HSE06_MHz": 107, "axial_b_MHz": {"HSE06": -125, "DD-PBE0": -125, "r²SCAN": -103}, "principal_values_in_HSE06_MHz": [-305, 69.6, 69.3], "axis_of_b_in_HSE06": "0.04 0.02 1.00", "quadrupole_coupling_eQVzz/h_MHz": {"HSE06": -12.7, "DD-PBE0": -12.8, "r²SCAN": -9.33, "PBEsol": -3.33}, "η_in_HSE06": 0.19}, {"nucleus": "⁶⁹Ga", "count": 1, "place_Å": "-0.89 -0.53 4.30", "from_the_nearest_atom_with_the_most_spin_Å": 1.94, "neighbours": "5 O at 1.88 to 1.99 Å", "spin_on_each_atom": {"HSE06": -0.011, "DD-PBE0": -0.01, "r²SCAN": -0.01, "PBEsol": -0.005}, "spin_in_its_sphere_in_HSE06": {"s": -0.004, "p": -0.009, "d": -0.001}, "isotropic_a_MHz": {"HSE06": -67.4, "DD-PBE0": -66.8, "r²SCAN": -63.4, "PBEsol": -46.8}, "axial_b_MHz": {"HSE06": 1.1, "DD-PBE0": 1.09, "r²SCAN": 0.98, "PBEsol": 0.25}, "principal_values_in_HSE06_MHz": [-69.4, -67.6, -65.2], "quadrupole_coupling_eQVzz/h_MHz": {"HSE06": 24.1, "DD-PBE0": 24.2, "r²SCAN": 20.3, "PBEsol": 16.6}, "η_in_HSE06": 0.19}, {"nucleus": "¹⁷O", "count": 1, "place_Å": "-0.77 -0.44 2.32", "from_the_nearest_atom_with_the_most_spin_Å": 2.65, "neighbours": "3 Zn at 1.97 to 1.98 Å and 1 Ga at 1.99 Å", "spin_on_each_atom": {"HSE06": 0.059, "DD-PBE0": 0.058, "r²SCAN": 0.081, "PBEsol": 0.066}, "spin_in_its_sphere_in_HSE06": {"s": 0.002, "p": 0.054}, "isotropic_a_MHz": {"HSE06": -8.16, "DD-PBE0": -8.09, "r²SCAN": -10.5, "PBEsol": -3.03}, "core's_part_of_a_in_HSE06_MHz": 8.91, "axial_b_MHz": {"HSE06": -10.7, "DD-PBE0": -10.6, "r²SCAN": -14.1, "PBEsol": -11.0}, "principal_values_in_HSE06_MHz": [-29.5, 2.53, 2.52], "axis_of_b_in_HSE06": "0.73 0.42 0.54", "quadrupole_coupling_eQVzz/h_MHz": {"HSE06": -1.46, "DD-PBE0": -1.46, "r²SCAN": -1.84, "PBEsol": -1.42}, "η_in_HSE06": 0.71}, {"nucleus": "¹⁷O", "count": 1, "place_Å": "-0.78 -0.47 6.24", "from_the_nearest_atom_with_the_most_spin_Å": 2.69, "neighbours": "1 Ga at 1.95 Å and 3 In at 2.18 to 2.25 Å", "spin_on_each_atom": {"HSE06": 0.033, "DD-PBE0": 0.033, "r²SCAN": 0.034, "PBEsol": 0.022}, "spin_in_its_sphere_in_HSE06": {"s": 0.001, "p": 0.031}, "isotropic_a_MHz": {"HSE06": -3.29, "DD-PBE0": -3.28, "r²SCAN": -2.62, "PBEsol": 0.87}, "core's_part_of_a_in_HSE06_MHz": 5.12, "axial_b_MHz": {"HSE06": -6.29, "DD-PBE0": -6.27, "r²SCAN": -6.15, "PBEsol": -3.84}, "principal_values_in_HSE06_MHz": [-15.9, 3.05, 2.95], "axis_of_b_in_HSE06": "0.72 0.41 -0.56", "quadrupole_coupling_eQVzz/h_MHz": {"HSE06": -1.67, "DD-PBE0": -1.66, "r²SCAN": -1.35, "PBEsol": -1.22}, "η_in_HSE06": 0.5}, {"nucleus": "¹¹⁵In", "count": 1, "place_Å": "0.88 0.51 7.40", "from_the_nearest_atom_with_the_most_spin_Å": 3.14, "neighbours": "6 O at 2.15 to 2.25 Å", "spin_on_each_atom": {"HSE06": -0.002, "DD-PBE0": -0.002, "r²SCAN": -0.002, "PBEsol": -0.001}, "spin_in_its_sphere_in_HSE06": {"s": -0.001, "p": -0.001}, "isotropic_a_MHz": {"HSE06": -12.7, "DD-PBE0": -12.5, "r²SCAN": -15.5, "PBEsol": -25.1}, "axial_b_MHz": {"HSE06": -0.43, "DD-PBE0": -0.43, "r²SCAN": -0.34, "PBEsol": -0.36}, "principal_values_in_HSE06_MHz": [-13.6, -12.4, -12.3], "axis_of_b_in_HSE06": "0.27 0.16 0.95", "quadrupole_coupling_eQVzz/h_MHz": {"HSE06": 188, "DD-PBE0": 188, "r²SCAN": 180, "PBEsol": 181}, "η_in_HSE06": 0.49}, {"nucleus": "⁶⁷Zn", "count": 2, "place_Å": "0.86 2.51 4.37", "from_the_nearest_atom_with_the_most_spin_Å": 2.05, "neighbours": "5 O at 1.96 to 2.20 Å", "spin_on_each_atom": {"HSE06": -0.003, "DD-PBE0": -0.002, "r²SCAN": 0.004, "PBEsol": 0.02}, "spin_in_its_sphere_in_HSE06": {"s": -0.003, "p": -0.005, "d": 0.005}, "isotropic_a_MHz": {"HSE06": -11.6, "DD-PBE0": -11.5, "r²SCAN": -12.9, "PBEsol": -12.9}, "axial_b_MHz": {"HSE06": -0.53, "DD-PBE0": -0.54, "r²SCAN": -1.01, "PBEsol": -1.7}, "principal_values_in_HSE06_MHz": [-12.6, -11.3, -10.8], "axis_of_b_in_HSE06": "1.00 -0.04 -0.03", "quadrupole_coupling_eQVzz/h_MHz": {"HSE06": 14.1, "DD-PBE0": 14.1, "r²SCAN": 12.3, "PBEsol": 8.61}, "η_in_HSE06": 0.38}], "agreement_between_methods": {"about": "Each is against HSE06. The overlap is 1 − Σ|s − s′|/Σ(|s| + |s′|) over all atoms, and is 1 where their spins are the same. The counts and the mean are over the shells above that have a principal value of 5 MHz or more in HSE06, and the mean is of the changes' sizes, in the principal value whose axis lies nearest to that of HSE06's largest. DD-PBE0 has nearly HSE06's share of exact exchange in this host, so their agreement is little test.", "DD-PBE0": {"overlap_of_the_atoms'_spins": 1.0, "shells_with_the_same_sign_of_a": "7 of 7", "same_strongest_shell": true, "mean_change_in_the_largest_principal_value_percent": 1}, "r²SCAN": {"overlap_of_the_atoms'_spins": 0.84, "shells_with_the_same_sign_of_a": "7 of 7", "same_strongest_shell": true, "mean_change_in_the_largest_principal_value_percent": 14}, "PBEsol": {"overlap_of_the_atoms'_spins": 0.6, "shells_with_the_same_sign_of_a": "6 of 7", "same_strongest_shell": true, "mean_change_in_the_largest_principal_value_percent": 43}}, "host_crystal": {"space_group": "P2/m", "primitive_cell_Å": ["6.6346 0.0248 0.0275", "-1.6479 2.8543 0.0000", "1.6985 0.9806 8.6074"], "supercell_matrix": [[-2, -3, 1], [0, 3, -1], [-1, -3, -1]], "nearest_image_Å": 13.2}, "run_times": ["a rough start in PBEsol or PBEsol+U, an HSE06 relaxation, and the couplings in HSE06 and then in the three other methods, in VASP (168 atoms): 11,846 s on 32 vCPUs (AMD EPYC)."]}